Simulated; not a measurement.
{"formula": "V3RuIr2", "space_group": "P4/mmm", "property": "optical response and colour of a metal", "method": {"name": "r²SCAN", "program": "dft", "known_error": "In our tests on 21 metals, its reflectance near 633 nm missed the measured one by 4 percentage points in the median, but by 19 to 28 in copper, TiN and AuAl₂, and in an earlier test by 38 in VN."}, "notes": ["The spectrum is that of independent particles, without local fields or spin–orbit coupling. The free electrons' damping isn't calculated, but taken as 0.1 eV. The transitions between bands are smeared by 0.1 eV, and their lifetimes, which would smooth peaks and dips, are left out.", "A reflectance is a flat surface's at normal incidence, and the colour is that of its mirror reflection in daylight. They and ε are means over polarisations. The film is free-standing and has that mean ε, and the sunlight is AM1.5G. The sphere is far smaller than the wavelength, and a value for a range is a mean over photon energy.", "These are the figures of the magnetic order that is given, and can change much with that order. The plasma energy and colour can be far off if the moments are false.", "The lowest plasmon is taken as the first energy at which ε₁ rises through zero with an ε₂ under 2, or under 5 if that zero is sharp. The strongest peak of energy loss can lie far higher. Over 8 eV ε₁ often grazes zero, so the plasmon can be many eV wide, and another zero could have counted. Its energy hasn't been tested against measurement.", "The remaining notes are on the crystal's structure and ground state.", "r²SCAN can give a metal moments that are too large, or that the real one lacks, and can choose the wrong order."], "values": {"unscreened_plasma_energy_of_free_electrons_eV": 5.82, "least_unscreened_plasma_energy_over_polarisations_eV": 4.23, "polarisation_of_plasmon_and_onset": "across c", "lowest_plasmon_eV": 12.24, "interband_onset_eV": null, "reflectance_percent": {"450 nm": 61, "550 nm": 63, "633 nm": 62, "650 nm": 61}, "permittivity_at_633_nm": {"ε1": 7.7, "ε2": 39}, "interband_ε2": {"0.5 eV": 74, "0.75 eV": 36, "1 eV": 34, "1.25 eV": 33, "1.5 eV": 36, "2 eV": 39, "3 eV": 32, "5 eV": 11}, "colour_CIELAB": {"L*": 83, "a*": -1, "b*": 1, "C*": 2}, "sunlight_absorbed_by_an_opaque_piece_percent": 36, "daylight_through_a_10_nm_film_percent": 10, "width_of_hyperbolic_range_eV": 0.0, "absorption_of_a_small_sphere_in_water_um2_per_um3": {"400 to 700 nm": 7.5, "700 to 1350 nm": 3.6}, "mean_interband_ε2_from_800_to_2500_nm": 38}, "structure": {"cell": {"a": 2.789, "c": 10.53}, "sites": [["V", "1a", 0, 0, 0], ["V", "2g", 0, 0, 0.3393], ["Ru", "1d", 0.5, 0.5, 0.5], ["Ir", "2h", 0.5, 0.5, 0.1722]], "relaxed_in": "r²SCAN", "starting_structure": "a calculated one from the Alexandria database"}, "ground_state": {"method": "r²SCAN", "program": "dft", "energy_above_hull_meV_per_atom": 86, "magnetic_order": "antiferromagnetic"}, "notes_on_the_results": {"notes": ["The free electrons' plasma energy is 5.82 eV (6.5 across c and 4.2 along c). The plasmon is given for light polarised across c, where the crystal conducts best. That polarisation's ε₁ first rises through zero at 1.11 eV, but with an ε₂ of 36 that is too damped to count as a plasmon. The lowest zero that is sharp, or has little loss, is the plasmon at 12.24 eV.", "Up to 8 eV, the mean ε₂ of the transitions between bands has a local peak of 39 at 2.1 eV. For light polarised across c, the ε₂ of the transitions between bands is already over 1 at 0.3 eV, the lowest energy that is looked at, so no onset is given. A clear window, in which it stays under 1 just above the plasmon, is looked for only where the plasmon lies under 5 eV.", "The absorption of a small sphere of it in water has no strong, clear peak between 0.5 and 5 eV, but rises to 39 μm² per μm³ by 5 eV. The sphere's plasmon needs ε₁ near −3.5 and a small ε₂."]}, "run_times": {"this_property": ["r²SCAN single point with independent-particle optics (6 atoms, 1,296 k-points, 324-point k-mesh for the optics, 104 bands, k·p interpolation between the k-points, spin-polarised): 4.9 min on 4 vCPUs (Intel Xeon)."]}}